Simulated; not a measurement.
{"material": "amorphous As₂₂Ga₁₈S₆₀", "nominal_atomic_percent": {"As": 22.0, "Ga": 18.0, "S": 60.0}, "how_its_cells_were_made": "A learned potential (a NEP) cooled 6 melts of about 100 atoms (starting temperature 1200 K) at 0.7 K/ps, under 0.3 GPa, and another, PET-MAD, annealed them. VASP, in r²SCAN+rVV10 without spin, then relaxed each glass's atoms and volume at 0 K. The melts were cooled under a load, which was chosen to bring six trial glasses near their measured densities. So fast a quench leaves more disorder than a real glass has, and the composition may really crystallise or unmix.", "cell": "Number 2 of 6. One cell's values scatter about the glass's.", "atoms_in_the_cell": {"As": 22, "Ga": 18, "S": 60}, "structure": {"method": "A learned potential's quench, last relaxed in r²SCAN+rVV10 by our DFT code.", "cubic_cell_side_angstrom": 13.753, "positions_angstrom": {"As": [[3.54, 2.8, 13.72], [2.95, 8.61, 5.35], [2.74, 0.56, 5.68], [4.2, 10.4, 9.87], [8.12, 1.83, 4.1], [13.54, 5.99, 1.4], [9.91, 10.13, 4.04], [7.76, 7.89, 11.34], [8.09, 11.09, 10.48], [11.71, 11.74, 1.61], [5.61, 13.44, 1.05], [8.76, 5.63, 8.28], [0.98, 1.66, 1.37], [4.99, 0.65, 9.12], [0.3, 4.13, 12.25], [0.11, 6.75, 6.88], [10.61, 7.39, 8.59], [8.45, 0.29, 8.77], [0.14, 0.47, 10.94], [11.72, 4.17, 1.66], [1.14, 11.99, 11.76], [12.05, 4.09, 4.97]], "Ga": [[5.33, 2.97, 5.83], [1.18, 11.68, 2.7], [4.35, 11.68, 3.39], [6.71, 3.17, 1.27], [11.48, 11.64, 11.55], [3.87, 8.54, 12.16], [8.53, 4.75, 12.51], [3.72, 8.62, 1.66], [6.56, 6.84, 0.66], [1.03, 12.26, 8.14], [12.99, 11.55, 5.56], [4.99, 5.84, 3.7], [7.04, 1.09, 12.07], [11.24, 0.09, 4.22], [11.09, 4.57, 10.54], [6.51, 8.82, 3.98], [11.83, 7.22, 3.82], [3.24, 5.31, 6.72]], "S": [[10.65, 11.82, 5.39], [2.78, 12.35, 6.7], [3.1, 7.28, 3.44], [12.25, 7.81, 1.69], [7.15, 12.14, 8.68], [10.7, 13.71, 2.04], [2.4, 4.0, 11.9], [5.74, 7.1, 12.26], [7.2, 9.1, 9.54], [3.7, 4.23, 4.72], [8.7, 6.33, 0.34], [4.99, 0.77, 5.75], [13.29, 6.1, 12.89], [13.66, 6.03, 4.66], [10.56, 11.08, 13.57], [8.72, 2.9, 2.18], [0.01, 12.44, 0.9], [8.88, 0.45, 10.95], [2.4, 0.84, 13.58], [6.39, 12.38, 2.88], [4.95, 0.57, 11.39], [6.82, 1.87, 8.66], [7.38, 3.63, 5.26], [1.2, 4.89, 7.52], [5.12, 1.76, 2.01], [13.43, 10.6, 7.56], [4.07, 7.4, 6.85], [13.55, 0.32, 8.74], [11.91, 5.82, 7.52], [13.09, 2.63, 13.72], [2.72, 13.33, 3.49], [10.86, 8.52, 5.33], [3.5, 2.46, 8.69], [13.35, 13.74, 5.03], [2.2, 3.56, 1.63], [9.87, 3.79, 8.75], [2.71, 7.57, 0.02], [7.72, 5.8, 10.36], [12.89, 2.97, 3.2], [6.05, 8.86, 1.66], [3.13, 10.81, 1.65], [7.91, 10.24, 5.02], [4.73, 10.06, 5.03], [6.72, 3.36, 12.72], [10.36, 3.55, 12.38], [11.9, 0.12, 11.77], [5.32, 5.12, 1.54], [11.12, 6.86, 10.68], [3.0, 8.54, 10.09], [4.75, 3.96, 7.96], [7.62, 13.73, 0.21], [2.5, 12.13, 9.95], [10.21, 10.88, 9.81], [10.57, 5.23, 3.68], [13.25, 3.79, 10.28], [4.71, 10.65, 12.04], [13.44, 10.53, 11.03], [0.17, 10.19, 3.99], [10.13, 1.85, 5.18], [6.8, 6.73, 4.6]]}}, "density": {"method": "The volume that VASP's r²SCAN+rVV10 gave after the learned potential's quench.", "known_error": "It was about 4% under the measured density in 32 chalcogenide glasses and films.", "g_per_cm3": 3.08}, "thermal_conductivity": {"method": "Calculated by the harmonic theory of Allen and Feldman, in r²SCAN+rVV10 without spin, by our plane-wave PAW DFT code. That relaxed the cell's atoms again at its volume, to 0.003 eV/Å, and found its force constants by perturbation theory, at 420 eV and Γ. They were interpolated to 4×4×4 wavevectors. The long-ranged forces of the Born charges are left out in this cell, where the filled and empty levels at that k-point, which may be a defect's, lie within 0.5 eV, and the levels there are smeared by 0.05 eV. A mode's diffusivity sums its couplings to the others by the heat flux, and we gave that sum's delta function a Gaussian's standard deviation of 0.57 meV, which is four spacings of the lower half of the modes. The modes have Bose–Einstein statistics, and the structure is frozen at every temperature. Anharmonicity, the long free paths of sound waves, any electrons' heat and a film's interfaces are left out.", "known_error": "It usually reads low, and it failed its check on changes. For about 35 chalcogenide glasses and films at room temperature, it gave a median of about 0.75 of the measured value, and 0.6 to 1.15 for eight in ten. Most bulk selenides read about 0.7, as did Ge₂Sb₂Te₅, the best-measured film, while one laboratory's films and two Te-rich glasses mostly read high. It followed the changes among bulk Ge–Ga–Se glasses, but among like tellurides it did worse than assuming none. Other temperatures are unchecked, and many such glasses soften or crystallise below 600 K.", "at_300_k_w_per_m_k": 0.213, "along_x_y_and_z_at_300_k_w_per_m_k": [0.235, 0.197, 0.206], "by_temperature_w_per_m_k": {"100 K": 0.171, "150 K": 0.192, "200 K": 0.203, "250 K": 0.209, "300 K": 0.213, "400 K": 0.217, "500 K": 0.219, "600 K": 0.22}}, "run_times": ["r²SCAN+rVV10 relaxation, perturbation theory and Allen–Feldman sums in our DFT code (100 atoms): 1,941 s on 16 vCPUs (AMD EPYC)."]}